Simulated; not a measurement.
{"film": "NiSi2", "face": "NiSi₂(111)", "precursor": "NiCp2", "co_reactants": ["SiH4", "H2"], "abbreviations": {"CpH": "cyclopentadiene, C5H6", "Cp": "cyclopentadienyl, C5H5"}, "about": "A calculated cycle of thermal atomic layer deposition (ALD), in growth on one face of the film itself, so it says nothing of nucleation on another material. Its values are calculated, and use a measurement only where they say so. The precursor and the process may never have been tried, and volatility wasn't calculated. * marks an adsorbed species, (g) a gas and (s) a solid. Formulas show which atoms are joined, and no multiple bonds.", "caveat": "In rev-vdW-DF2's tests of this slab with Cl, CO and an adatom, a finer k-mesh than the energies' moved an energy of adsorption by up to 0.02 eV (2.5%), a wider cell (where the site was the same) by 0.009 eV (1.1%), and more held layers by 0.01 eV (1.2%), where the percentages are of those energies' mean size.", "series": ["Thermal ALD on NiSi₂(111) with SiH4 and then H2, in which the metal's precursor changes", "Thermal ALD on NiSi₂(111) from NiCp2, in which the co-reactant changes", "Thermal ALD from NiCp2 and SiH4 and then H2, in which the film or its face changes"], "conditions": "NiCp2 at 10 Pa for 2 s, then SiH4 at 100 Pa for 10 s, then H2 at 100 Pa for 10 s, each followed by 5 s in vacuum.", "method": {"slab": "The slab was cut from the crystal at rev-vdW-DF2's lattice (a = 5.437 Å), and is 10.9 Å thick, with its lowest 50% of atoms held and Si outermost. In rev-vdW-DF2 it had the lowest surface energy of 18 endings of 9 low-index faces that aren't polar, each in its smallest cell, at chemical potentials midway between those of the film's equilibria with its two neighbouring solids.", "dft": "Plane-wave PAW DFT in our DFT code. Each adsorbed fragment and each step was calculated alone on a slab about 11 to 14 Å wide. Learned potentials proposed poses and paths, and rev-vdW-DF2 gave the structures and the adsorbates' harmonic vibrations. r²SCAN+rVV10, optB88-vdW and RPBE are single points on those. optB88-vdW is close kin to rev-vdW-DF2, so their agreement shows little. RPBE has no dispersion, and can leave a molecule unbound on those structures, which acts as a false barrier to its landing, so its kinetics means little for bulky precursors.", "network": "The steps were listed by rule: the loss of each ligand, the scissions of small fragments, chosen transfers of H and of ligands, and the ways to volatile products. A step outside that list may be faster. A metal complex or silane that any of our cycles doses is taken only in the pose in which it lands, even where a step makes it on the face. Some have a form that is lower by 0.2 to about 2 eV, so such a step can be far too slow. A larger ligand breaks down only by the one or two routes that a rough search with the learned potential PET-MAD found easiest, and takes H in one order. That choice matters: for one Ru precursor, adding other cycles' carbon fragments cut the growth 7 to 600 times, and the precursor's own deposition thousands of times.", "rates": "Harmonic transition-state theory, on the adsorbates' own modes less a saddle's lowest, with those under 50 cm⁻¹ raised to that, and ideal gases with their full entropy. There's no tunnelling, and equivalent paths count once. Diffusion and a molecule's landing in its adsorbed state are assumed to have no barrier. An atom joins or leaves a solid, with no barrier, as a bare adatom. On a flat face a lone one usually lies well above the solid, so the last ligand may leave more easily at a real step or island. A metal atom can also do so with one of the face's O, as at a kink, and in a further run with one halogen. Either can give etching, which may or may not be real. Where DFT's layers of a compound film's own elements, or of Al or Zn, gather into islands, atoms also pass straight between those and the solids, which can speed etching as well as growth, though a step's values are a lone adatom's. Other atoms first have to leave theirs.", "simulation": "Our own mean-field rate equations, with 15 sites a nm² and nothing fitted to measurements, ran from the clean face for up to 100 cycles. Residues can go on building up for thousands, so even a growth that isn't marked as still changing may later fall, or stop. By-products never return, one with a metal, Si or B but no C or H leaves no faster than its vapour pressure in that functional allows (where it isn't also a reactant, and the calculated solids and 100 Pa of O2 can make it up; RPBE's is often many powers of ten above the others', and can give false etching), and the face keeps its structure. In a cycle, residues stay on top and block the face, and a solid that their chemical potentials favour is only noted. The precursor was also run by itself, on the steps that all its cycles on this face share, and once more with its metal's carbides, nitrides, oxides and phosphides free to grow and one atomic layer of the film within reach. Any carbon of its own can also become graphite, with no barrier, in a third such run, and in no other. In those three its own O, and its N except on a nitride, are crowded as its other fragments are. No other solid has a surface of its own, so the model can miss the growth of an oxide that ends a real window. The cycles ended sooner only where they repeated exactly, or were very slow to integrate. Any others are marked as still changing if their deposit varied by over 5% plus 0.005 atoms a nm² in the last 30, unless they swing. A swing's mean can depend on the time steps. The metal and each calculated compound of the film's two elements can grow, with no barrier to nucleation or to mixing, though a bare metal atom reaches a compound only through its pure solid, and one atomic layer of the earlier film can react in each cycle, or in the whole of a reactant's run by itself. Many windows rest on that depth. Si or B that nothing takes up stays adsorbed, so its dose limits itself by assumption. Bare foreign adatoms that are under 1e-20 a site name no solid, unless the face also holds islands of them, or bare carbon chains.", "crowding": "A fragment's binding weakens as in DFT's layers of it, or of one with the same two or more atoms other than H, and steeply beyond the densest, which a small cell can make too sharp for a large ligand. Any other, and NH3, is raised by the layer's spreading pressure times its van der Waals footprint, and if it's volatile by at most its binding. Any attraction in DFT's layers is left out, unless single atoms gather into islands. A gas with a calculated vapour pressure counts as volatile above 1e-4 Pa, a sharp switch that can itself start or stop the growth. Only this cycle's own layers lend their curves, so another cycle on this face may crowd the same fragment differently. A molecule that may lie on top of the layer takes almost no room, so one that evaporates slowly can pile up past a layer. A metal complex's saddle is raised as its reactants are, and any other by the mean of its two sides. There are no hydrogen bonds between unlike species, so NH3 and H2O are hindered too much. In 5678 of our rev-vdW-DF2 calculations of a fragment or a saddle in a layer of another, made after this rule was chosen, the mean rise was 0.52 eV, and 0.80 eV by this rule, whose mean error was 0.50 eV (77% of the rises' mean size). 40% of those layers were of O, CO, Cl or F, and 75% on pure metals. A full layer can jam, since a step's products need their whole size in it, which can give a false lack of growth. Growth can be very sensitive to those sizes: making one residue 7% smaller cut one cycle's a hundredfold, and giving fragments that differ only in H their own sizes, in place of one, moved some onsets by over 200 K, in several functionals alike. The model also assumes that H crowds only H, that bare metal atoms crowd only each other, that a co-reactant's own O, N, halogen, Si, B, Al or Zn species crowd only each other (but for O beside a halide or oxide precursor), and that all the rest crowd each other. In DFT's layers those groups do crowd each other. The assumption stands in for a real layer's defects and for reactions on top of it, so the groups' amounts can add up to more than a real face holds. One further run has a single group. Where a layer was calculated in two cells, and its lone fragment binds more strongly in the wider one than in the narrower, that gain is left out, as is any smaller repulsion."}, "checks_against_measurements": ["This model missed our pass mark against published processes (70% of each outcome right, and temperatures within 50 K, better than guessing their median and 75% in order). So did an earlier version, whose cases guided its changes. It ran at its own doses, on flat faces, and is fitted to no case, but wasn't built blind to any. Growth counted, self-limited or not, at any temperature that the paper tried, unless one foreign solid stayed favoured. The figures are rev-vdW-DF2's. Its new cases are too few for a pass. Of 6 processes that grew the metal, it grew it in 3, but all of those are just old cases with one more dose. In 6 that grew an oxide or a nitride, it grew no metal, but nothing else either. For 7 precursors, its temperatures of decomposition were a mean 219 K from the published ones (42% of the absolute temperature; +162 K with its sign), or 120 K (23%; +40 K) if their carbon can become graphite, against 85 K for guessing their median. Many of the published ones are only upper bounds, and one is disputed. On the old cases, which are no test of the changes, it grew the metal in 19 of the 24 that did (RPBE in 4, and rev-vdW-DF2 in 2 if every adsorbate crowds every other), and wrongly in 3 of the 11 that didn't. It was off by 78 K (16%; +58 K) in 18 lowest reported temperatures of growth, against 47 K for guessing, and by 267 K (50%; +255 K) in 8 of decomposition, or 126 K (24%; +37 K) with graphite, against 86 K. Temperatures outside 50 to 650 °C count as those ends, and without graphite 9 of the 15 precursors didn't decompose below 650 °C. Most of the processes that grew the metal burn the ligands of Ru, Rh or Ir, and none confirms the model's growth from a chloride, or of a silicide or an aluminide.", "Against the tabulated enthalpies of 26 whole reactions of 12 precursors (halides, carbonyls and RuO₄), for each molecule of precursor, the mean absolute error was 1.57 eV (47% of the mean size) in rev-vdW-DF2, 1.59 (47%) in r²SCAN+rVV10, 1.94 (57%) in optB88-vdW and 1.76 (52%) in RPBE. Every one was too far uphill in every method, so the methods' spread doesn't show this error. VASP repeated three of them in all but RPBE, and was a further 0.05 to 0.36 eV uphill (2% to 13% of the error). In rev-vdW-DF2, 93 differences between them of over 0.3 eV (5.1 on average) were 15% off, and 95% had the right sign. So rev-vdW-DF2 missed our pass mark (0.5 eV and 15%). For 3 that burn two precursors' ligands, the mean absolute error was 5.53 eV (8.9% of the mean size) in rev-vdW-DF2, 4.46 (7.1%) in r²SCAN+rVV10, 5.67 (9.1%) in optB88-vdW and 4.88 (7.8%) in RPBE. So rev-vdW-DF2 missed our pass mark (the same).", "Against 15 barriers of small molecules on Ru, Rh, Ir and NiAl, derived from measurements (three are those of functionals that match molecular beams, one of them RPBE), the mean absolute error was 0.41 eV (46% of the mean size) in rev-vdW-DF2, 0.50 (55%) in r²SCAN+rVV10, 0.35 (39%) in optB88-vdW and 0.16 (18%) in RPBE. On average rev-vdW-DF2 put the 7 from the gas 0.56 eV (77%) too low, the 5 splittings on the surface 0.29 eV (31%) too low and the 3 recombinations 0.28 eV (22%) too high. In rev-vdW-DF2, 29 differences between them of over 0.2 eV (0.87 on average) were 58% off, and 86% had the right sign. So rev-vdW-DF2 missed our pass mark (0.2 eV and 25%, with differences under 50% off and 85% right in sign). RPBE met it. Trends between faces are barely tested. No measured case had a halogen, a precursor or a large ligand, or was on Mo or a silicide.", "Against 9 binding energies of H, O and small molecules on Ru, Rh and Ir, derived from measurements, the mean absolute error was 0.33 eV (29% of the mean size) in rev-vdW-DF2, 0.49 (43%) in r²SCAN+rVV10, 0.33 (29%) in optB88-vdW and 0.29 (25%) in RPBE. In rev-vdW-DF2, all of them were too strong. RPBE's error is mostly that of NH₃ and two alkanes, which it binds too weakly or not at all. In rev-vdW-DF2, 7 differences between them of over 0.2 eV (0.61 on average) were 25% off, and 100% had the right sign. So rev-vdW-DF2 missed our pass mark (0.2 eV and 25%, with differences under 50% off and 85% right in sign). Trends between faces are barely tested. No measured case had a halogen, a precursor or a large ligand, or was on Mo or a compound."], "this_network": {"fragments": 52, "steps": {"with a saddle": 66, "with no saddle on their lowest proposed path": 2, "with an estimated top": 1}, "layers": 12}, "how_steps_are_given": "Each functional's list is the reaction energy and the barrier (electronic, in eV), and log10 of the rate constant per second at 200, 300 and 400 °C. All are for the bare face, and count from reactants that lie apart, so crowding changes them. A rate is the constant times each reactant's coverage, and a landing's is for one site at its dose's pressure. The bonds and the prefactor are rev-vdW-DF2's, and the prefactor goes with the electronic barrier at 300 °C. The lists of fastest steps rank only scissions, chosen transfers and desorption, and not additions or most other reverse steps, which may be faster.", "cycle": {"simulation": "rev-vdW-DF2's at 300 °C", "outcome": "self-limited growth, off the film's composition", "its last cycle's balance for each Ni atom, to two figures, without traces but with side reactions, which an endless supply of gas can make huge": "NiCp2(g) + 0.58 SiH4(g) → 0.044 Ni3Si2(s) + 0.37 Ni2Si(s) + 0.12 NiSi(s) + 2 CpH(g) + 0.16 H2(g)", "route": "One closed route along that cycle's net flows, for one unit of Ni2Si. Others run beside it, so its net reaction needn't be the balance. On balance this route takes up no H2.", "net": {"reaction": "2 NiCp2(g) + SiH4(g) → Ni2Si(s) + 4 CpH(g)", "electronic energy, and free energy at 200, 300 and 400 °C with each gas at 1 bar, in eV": {"rev-vdW-DF2": [-3.65, -4.15, -4.3, -4.44], "r²SCAN+rVV10": [-2.86, -3.36, -3.51, -3.65], "optB88-vdW": [-3.43, -3.93, -4.08, -4.22], "RPBE": [-3.46, -3.96, -4.11, -4.25]}, "agreement": "The functionals agree on the sign at 300 °C, where they differ by up to 0.79 eV, or 20% of its mean size.", "by_other_methods": {"about": "Enthalpy at 298 K, partly from measurement. The gases and the solid's free atoms are in each method, in Gaussians, with rev-vdW-DF2's vibrations. The atoms condense by their elements' measured enthalpies of sublimation (CRC Handbook, 2000), and a compound forms from its elements in rev-vdW-DF2. It has no spin–orbit coupling, whose lowering of a heavy atom would put deposition further downhill. No rate or simulation uses it. Against the tabulated enthalpies of 12 reductions of gaseous halides and oxides by H₂, the mean absolute error was 0.46 eV (20% of the mean size) in ωB97M-V, 0.55 (23%) in ωB97M(2) and 0.35 (15%) in CCSD(T). So ωB97M-V missed our pass mark (0.5 eV and 15%). On the 26 reactions by which the slabs' methods were checked, the mean absolute error was 0.72 eV (21% of the mean size) in ωB97M-V, 0.85 (25%) in ωB97M(2) and 0.32 (9.4%) in CCSD(T). On the 3 that burn ligands, the mean absolute error was 1.68 eV (2.7% of the mean size) in ωB97M-V, 1.68 (2.7%) in ωB97M(2) and 0.32 (2.1%) in CCSD(T) (on the 1 that gave a value). No scored case had Rh or Ir. The double hybrid ωB97M(2) can break down on Ni and Co complexes: it gives 4.0 eV for Ni(CO)4 → Ni + 4 CO, over twice CCSD(T)'s 1.9. No scored case had Co.", "enthalpy_at_25_°C_eV": {"CCSD(T)": -2.16, "ωB97M-V": -3.34, "ωB97M(2)": -1.46}}}, "doses": [{"dose": "NiCp2", "sum": "1/2 Ni3Si2(s) + 2 NiCp2(g) → Ni2Si(s) + 3/2 Ni(cyclo[CCHCHCHCH])* + 2 CpH(g) + 1/2 cyclo[CCHCHCHCH]*", "steps": [{"step": "NiCp2(g) → NiCp2*", "times": "2", "rev-vdW-DF2": [-1.22, 0.0, 3.8, 3.7, 3.7], "r²SCAN+rVV10": [-1.02, 0.0, 3.8, 3.7, 3.7], "optB88-vdW": [-1.25, 0.0, 3.8, 3.7, 3.7], "RPBE": [-0.12, 0.0, -1.4, -1.4, -1.4]}, {"step": "NiCp2* → Ni(Cp)* + (Cp)*", "times": "2", "note": "Its top is the highest of several saddles.", "rev-vdW-DF2": [-1.87, 0.63, 6.7, 7.9, 8.7], "r²SCAN+rVV10": [-1.91, 0.54, 7.7, 8.7, 9.4], "optB88-vdW": [-1.89, 0.55, 7.6, 8.6, 9.3], "RPBE": [-1.37, 0.68, 6.2, 7.4, 8.3], "bonds_at_the_saddle": "Ni–C 2.12 Å", "log10_prefactor": 13.4}, {"step": "Ni(Cp)* → Ni* + (Cp)*", "times": "2", "rev-vdW-DF2": [0.28, 0.51, 7.8, 8.8, 9.4], "r²SCAN+rVV10": [0.31, 0.62, 6.7, 7.8, 8.6], "optB88-vdW": [0.23, 0.49, 8.0, 8.9, 9.5], "RPBE": [0.17, 0.51, 7.9, 8.8, 9.4], "bonds_at_the_saddle": "Ni–C 2.39 Å", "log10_prefactor": 13.2}, {"step": "(Cp)* → cyclo[CCHCHCHCH]* + H*", "times": "2", "rev-vdW-DF2": [0.08, 1.33, -0.6, 1.6, 3.2], "r²SCAN+rVV10": [-0.07, 1.25, 0.2, 2.3, 3.7], "optB88-vdW": [0.13, 1.44, -1.8, 0.6, 2.3], "RPBE": [0.25, 1.5, -2.4, 0.1, 1.9], "bonds_at_the_saddle": "C–H 1.75 Å", "log10_prefactor": 13.3}, {"step": "(Cp)* + H* → CpH*", "times": "2", "rev-vdW-DF2": [-0.36, 0.89, 3.7, 5.2, 6.3], "r²SCAN+rVV10": [-0.34, 0.99, 2.6, 4.3, 5.6], "optB88-vdW": [-0.31, 0.96, 2.9, 4.6, 5.8], "RPBE": [-0.25, 0.92, 3.3, 4.9, 6.1], "bonds_at_the_saddle": "C–H 1.33 Å", "log10_prefactor": 13.0}, {"step": "CpH* → CpH(g)", "times": "2", "rev-vdW-DF2": [1.46, 1.46, 3.5, 6.1, 7.8], "r²SCAN+rVV10": [1.65, 1.65, 1.5, 4.4, 6.4], "optB88-vdW": [1.48, 1.48, 3.3, 5.9, 7.7], "RPBE": [0.45, 0.45, 13.0, 13.1, 13.1], "log10_prefactor": 18.9}, {"step": "Ni* + cyclo[CCHCHCHCH]* → Ni(cyclo[CCHCHCHCH])*", "times": "3/2", "note": "Its lowest proposed path had no saddle. Any further barrier is the height of a pose on that path over the lowest one.", "rev-vdW-DF2": [-0.24, 0.4, 9.3, 10.2, 10.8], "r²SCAN+rVV10": [-0.27, 0.51, 8.2, 9.2, 10.0], "optB88-vdW": [-0.29, 0.37, 9.7, 10.4, 11.0], "RPBE": [-0.32, 0.44, 8.9, 9.9, 10.5], "log10_prefactor": 13.7}, {"step": "2 Ni3Si2(s) → 3 Ni2Si(s) + Si*", "times": "1/4", "reaction_energy_eV": {"rev-vdW-DF2": 0.36, "r²SCAN+rVV10": 0.49, "optB88-vdW": 0.22, "RPBE": 0.26}}, {"step": "Ni* → Ni(s)", "times": "1/2", "reaction_energy_eV": {"rev-vdW-DF2": 0.28, "r²SCAN+rVV10": 0.28, "optB88-vdW": 0.23, "RPBE": 0.4}}, {"step": "1/2 Ni(s) + Si* → 1/2 NiSi2(s)", "reaction_energy_eV": {"rev-vdW-DF2": -0.59, "r²SCAN+rVV10": -0.73, "optB88-vdW": -0.47, "RPBE": -0.49}}, {"step": "2/3 NiSi2(s) → 1/3 Ni2Si(s) + Si*", "times": "3/4", "reaction_energy_eV": {"rev-vdW-DF2": 0.22, "r²SCAN+rVV10": 0.38, "optB88-vdW": 0.13, "RPBE": 0.14}}]}, {"dose": "SiH4", "sum": "3/2 Ni(cyclo[CCHCHCHCH])* + 1/2 cyclo[CCHCHCHCH]* + SiH4(g) → 1/2 Ni3Si2(s) + 2 CpH(g)", "steps": [{"step": "Ni(cyclo[CCHCHCHCH])* → Ni* + cyclo[CCHCHCHCH]*", "times": "3/2", "note": "Its lowest proposed path had no saddle. Any further barrier is the height of a pose on that path over the lowest one.", "rev-vdW-DF2": [0.24, 0.64, 6.8, 8.0, 8.9], "r²SCAN+rVV10": [0.27, 0.77, 5.4, 6.9, 7.9], "optB88-vdW": [0.29, 0.66, 6.6, 7.9, 8.8], "RPBE": [0.32, 0.76, 5.5, 7.0, 8.0], "log10_prefactor": 13.6}, {"step": "SiH4(g) → SiH4*", "rev-vdW-DF2": [-0.21, 0.0, 5.2, 5.1, 5.1], "r²SCAN+rVV10": [-0.2, 0.0, 5.2, 5.1, 5.1], "optB88-vdW": [-0.26, 0.0, 5.2, 5.1, 5.1], "RPBE": [0.09, 0.09, 3.0, 3.4, 3.7]}, {"step": "SiH4* → SiH3* + H*", "rev-vdW-DF2": [-0.73, 0.81, 3.7, 5.1, 6.1], "r²SCAN+rVV10": [-0.96, 0.76, 4.3, 5.5, 6.5], "optB88-vdW": [-0.71, 0.89, 2.9, 4.5, 5.5], "RPBE": [-0.6, 0.96, 2.2, 3.8, 5.0], "bonds_at_the_saddle": "Si–H 1.74 Å", "log10_prefactor": 12.3}, {"step": "SiH3* → SiH2* + H*", "rev-vdW-DF2": [0.04, 0.74, 4.7, 6.0, 6.9], "r²SCAN+rVV10": [-0.04, 0.82, 3.8, 5.2, 6.3], "optB88-vdW": [0.12, 0.84, 3.6, 5.1, 6.1], "RPBE": [0.11, 0.83, 3.7, 5.1, 6.2], "bonds_at_the_saddle": "Si–H 1.59 Å", "log10_prefactor": 12.5}, {"step": "SiH2* → SiH* + H*", "rev-vdW-DF2": [-0.1, 0.39, 9.5, 10.1, 10.5], "r²SCAN+rVV10": [-0.14, 0.42, 9.1, 9.8, 10.3], "optB88-vdW": [-0.12, 0.42, 9.2, 9.9, 10.3], "RPBE": [-0.13, 0.37, 9.7, 10.3, 10.7], "bonds_at_the_saddle": "Si–H 1.98 Å", "log10_prefactor": 13.5}, {"step": "SiH* → Si* + H*", "note": "Its lowest proposed path only rose, with no saddle, so the barrier is a lower bound for that path.", "rev-vdW-DF2": [-0.28, 0.14, 11.8, 12.0, 12.2], "r²SCAN+rVV10": [-0.3, 0.19, 11.3, 11.6, 11.8], "optB88-vdW": [-0.32, 0.14, 11.8, 12.0, 12.2], "RPBE": [-0.33, 0.14, 11.8, 12.0, 12.1], "log10_prefactor": 13.2}, {"step": "cyclo[CCHCHCHCH]* + H* → (Cp)*", "times": "2", "rev-vdW-DF2": [-0.08, 1.25, 0.3, 2.6, 4.2], "r²SCAN+rVV10": [0.07, 1.33, -0.5, 1.9, 3.6], "optB88-vdW": [-0.13, 1.31, -0.4, 2.0, 3.7], "RPBE": [-0.25, 1.25, 0.3, 2.5, 4.2], "bonds_at_the_saddle": "C–H 1.75 Å", "log10_prefactor": 13.6}, {"step": "(Cp)* + H* → CpH*", "times": "2", "values": "as above"}, {"step": "CpH* → CpH(g)", "times": "2", "values": "as above"}, {"step": "Ni* → Ni(s)", "times": "3/2", "values": "as above"}, {"step": "1/2 Ni(s) + Si* → 1/2 NiSi2(s)", "times": "3", "values": "as above"}, {"step": "3/4 NiSi2(s) → 1/4 Ni3Si2(s) + Si*", "times": "2", "reaction_energy_eV": {"rev-vdW-DF2": 0.2, "r²SCAN+rVV10": 0.36, "optB88-vdW": 0.12, "RPBE": 0.12}}]}]}, "competing_reactions": {"fastest_steps_of_each_reactant_and_ligand": {"NiCp2*": [{"step": "NiCp2* → NiCp2(g)", "rev-vdW-DF2": [1.22, 1.22, 6.4, 8.5, 10.0], "r²SCAN+rVV10": [1.02, 1.02, 8.5, 10.2, 11.4], "optB88-vdW": [1.25, 1.25, 6.1, 8.3, 9.8], "RPBE": [0.12, 0.12, 13.0, 13.1, 13.1], "log10_prefactor": 19.2}, {"step": "NiCp2* → Ni(Cp)* + (Cp)*", "values": "as above"}, {"step": "NiCp2* + H* → Ni(Cp)* + CpH*", "note": "Its top isn't a converged saddle, but is held where a learned potential's was.", "rev-vdW-DF2": [-2.23, 0.64, 6.7, 7.9, 8.7], "r²SCAN+rVV10": [-2.25, 0.55, 7.5, 8.6, 9.3], "optB88-vdW": [-2.19, 0.62, 6.8, 8.0, 8.8], "RPBE": [-1.62, 0.61, 7.0, 8.1, 8.9], "log10_prefactor": 13.5}], "SiH4*": [{"step": "SiH4* → SiH4(g)", "rev-vdW-DF2": [0.21, 0.21, 12.0, 12.1, 12.2], "r²SCAN+rVV10": [0.2, 0.2, 12.0, 12.2, 12.3], "optB88-vdW": [0.26, 0.26, 11.4, 11.7, 11.9], "RPBE": [-0.09, 0.0, 13.0, 13.1, 13.1], "log10_prefactor": 14.0}, {"step": "SiH4* → SiH3* + H*", "values": "as above"}], "H2*": [{"step": "H2* → H2(g)", "rev-vdW-DF2": [0.05, 0.05, 11.3, 11.2, 11.1], "r²SCAN+rVV10": [0.04, 0.04, 11.4, 11.3, 11.2], "optB88-vdW": [0.06, 0.06, 11.1, 11.1, 11.0], "RPBE": [-0.02, 0.0, 12.0, 11.8, 11.6], "log10_prefactor": 11.6}, {"step": "H2* → 2 H*", "rev-vdW-DF2": [-0.52, 0.8, 1.8, 3.0, 3.9], "r²SCAN+rVV10": [-0.79, 0.79, 1.9, 3.2, 4.0], "optB88-vdW": [-0.54, 0.83, 1.5, 2.8, 3.7], "RPBE": [-0.45, 0.91, 0.6, 2.1, 3.1], "bonds_at_the_saddle": "H–H 1.08 Å", "log10_prefactor": 10.1}], "(Cp)*": [{"step": "(Cp)* → cyclo[CCHCHCHCH]* + H*", "values": "as above"}, {"step": "(Cp)* → CHCHCHCHCH*", "rev-vdW-DF2": [0.44, 1.66, -4.8, -1.9, 0.2], "r²SCAN+rVV10": [0.29, 1.63, -4.4, -1.5, 0.5], "optB88-vdW": [0.39, 1.69, -5.1, -2.1, 0.0], "RPBE": [0.52, 1.88, -7.1, -3.8, -1.4], "bonds_at_the_saddle": "C–C 2.45 Å", "log10_prefactor": 12.8}]}, "the_precursor_alone": {"about": "One dose and purge of the precursor on the clean face at 400 °C, in rev-vdW-DF2's simulation.", "gases_given_off_less_taken_up_per_nm2": {"NiCp2(g)": -3.9, "CpH(g)": 3.9, "C2H2(g)": 0.038}, "left_on_each_nm2": {"cyclo[CCHCHCHCH]*": 3.9, "Si*": 0.91}, "one_of_its_routes": "NiSi2(s) + NiCp2(g) → 2 NiSi(s) + CpH(g) + cyclo[CCHCHCHCH]*", "steps": [{"step": "NiCp2(g) → NiCp2*", "values": "as above"}, {"step": "NiCp2* → Ni(Cp)* + (Cp)*", "values": "as above"}, {"step": "Ni(Cp)* → Ni* + (Cp)*", "values": "as above"}, {"step": "(Cp)* → cyclo[CCHCHCHCH]* + H*", "values": "as above"}, {"step": "(Cp)* + H* → CpH*", "values": "as above"}, {"step": "CpH* → CpH(g)", "values": "as above"}, {"step": "Ni* → Ni(s)", "values": "as above"}, {"step": "NiSi2(s) → NiSi(s) + Si*", "times": "2", "reaction_energy_eV": {"rev-vdW-DF2": 0.1, "r²SCAN+rVV10": 0.3, "optB88-vdW": -0.01, "RPBE": 0.04}}, {"step": "1/2 Ni(s) + Si* → 1/2 NiSi2(s)", "times": "2", "values": "as above"}]}, "by_thermodynamics": {"about": "Each reactant's most favourable overall reaction by itself or with the film, whatever its rate, among the calculated solids and this network's gases, by rev-vdW-DF2's free energy at 300 °C.", "NiCp2": {"reaction": "11 NiSi2(s) + NiCp2(g) → 12 NiSi(s) + 10 SiC(s) + 5 H2(g)", "electronic energy, and free energy at 200, 300 and 400 °C with each gas at 1 bar, in eV": {"rev-vdW-DF2": [-9.25, -11.6, -11.86, -12.13], "r²SCAN+rVV10": [-8.64, -10.99, -11.25, -11.52], "optB88-vdW": [-10.28, -12.62, -12.89, -13.16], "RPBE": [-5.39, -7.73, -7.99, -8.26]}, "agreement": "The functionals agree on the sign at 300 °C, where they differ by up to 4.90 eV, or 45% of its mean size."}, "SiH4": {"reaction": "SiH4(g) → Si(s) + 2 H2(g)", "electronic energy, and free energy at 200, 300 and 400 °C with each gas at 1 bar, in eV": {"rev-vdW-DF2": [-0.24, -0.74, -0.84, -0.94], "r²SCAN+rVV10": [-0.18, -0.69, -0.78, -0.88], "optB88-vdW": [-0.2, -0.7, -0.8, -0.9], "RPBE": [0.0, -0.51, -0.6, -0.7]}, "agreement": "The functionals agree on the sign at 300 °C, where they differ by up to 0.24 eV, or 32% of its mean size."}, "H2": "none"}, "decomposition_in_the_gas": {"method": "Single points in Gaussian bases in our DFT code, on PBE0-D3(BJ) structures, for the single steps that a search with the learned potential OrbMol-v2 found likeliest. Saddles have transition-state theory's rates, and bonds that break without one a ceiling, from rejoining at every collision. The rates are for 10 Pa of the vapour in 100 Pa of N2, and are forward ones alone, so less is lost where the products rejoin. Surfaces, chains and routes of several steps aren't counted, and can be far faster. Against 5 measured rates of silanes' and aluminium alkyls' eliminations at high pressure, the rates were off by a mean factor of 18.1 in ωB97M-V, 19.8 in PBE0-D3(BJ) and 86.0 in r²SCAN-D4. As free-energy barriers, in ωB97M-V, 8 differences between them of over 0.2 eV (0.68 on average) were 29% off, and 100% had the right sign. So ωB97M-V missed our pass mark (tenfold, with differences under 50% off and 85% right in sign). No transition metal's rate was checked, nor the slowing at low pressure. These rates aren't in the simulation.", "NiCp2": {"fastest_at_400_°C": "NiCp2 → NiCp + Cp", "doubts": ["Some of these results are doubtful; see the notes after them."], "log10 of a ceiling on the calculated channels' forward rate per second at 200, 300 and 400 °C": {"ωB97M-V": [-16.3, -10.0, -5.5], "PBE0-D3(BJ)": [-17.3, -10.8, -6.2], "r²SCAN-D4": [-20.6, -13.5, -8.5], "ωB97M(2)": [-19.8, -12.8, -7.9], "CCSD(T)": [-20.6, -13.5, -8.5]}, "notes_on_the_results": {"doubts": ["ωB97M-V's energy of NiCp2 → NiCp + Cp is 38 kJ/mol below CCSD(T)'s 390 (both electronic), so the main value is unsure."]}}, "SiH4": {"fastest_at_400_°C": "SiH4 → SiH2 + H2", "doubts": ["This molecule is one of the check's. At 837 °C and high pressure, ωB97M-V's rate for single molecules is 7.4 times too slow."], "log10 of the calculated channels' forward rate per second at 200, 300 and 400 °C": {"ωB97M-V": [-13.9, -9.4, -6.3], "PBE0-D3(BJ)": [-14.8, -10.2, -6.9], "r²SCAN-D4": [-15.2, -10.5, -7.2], "ωB97M(2)": [-14.9, -10.2, -7.0], "CCSD(T)": [-14.4, -9.8, -6.7]}}, "H2": {"fastest_at_400_°C": "H2 → 2 H", "log10 of a ceiling on the calculated channels' forward rate per second at 200, 300 and 400 °C": {"ωB97M-V": [-39.8, -31.6, -25.8], "PBE0-D3(BJ)": [-38.0, -30.1, -24.5], "r²SCAN-D4": [-39.4, -31.3, -25.6], "ωB97M(2)": [-39.8, -31.6, -25.8], "CCSD(T)": [-40.2, -31.9, -26.1]}}}}, "simulated_growth": {"about": "Simulated every 25 °C. Growth is the metal's atoms a nm² in the last cycle, and counts from 0.15. It's unlimited, as in chemical vapour deposition, if it's over 30 or if a dose of the precursor by itself still deposits over a quarter as much after 200 to 1,900 s of it, on the shared steps, which lack any traps or routes that this cycle's add. That deposit may then still be changing, by tenfold or more. What one reactant deposits otherwise is named at about that share, and etching is a net loss of the metal. Such rates assume an endless supply of gas. Self-limited growth needn't be saturated, since the cycle may clear the residues that stop a reactant by itself. A window is where growth is self-limited, the metal's share of the deposit is within 9 at.% of the film's, the precursor doesn't go on depositing with its residues, and no foreign solid is named. One is named only if it's favoured at the end of every dose (in unlimited growth, of the precursor's), among the elements and the incomplete set of compounds, nearly all binary, that were calculated. The face also has to hold over one atom a nm² of each of its foreign elements, even if only in whole ligands, so a solid may be favoured within a window too. Of several, the one that gains most for each of its atoms is named, though another may be more stable. All four functionals put every checked deposition from a halide, a carbonyl or RuO4 too far uphill, by about half of its enthalpy's mean size, so a lack of growth, or etching, may be false even where they agree.", "doubt": "Any metal from the precursor by itself grows at this compound face's rates, though it would soon cover the face, so such growth may be false. The precursor's carbon has no sink in the model's main runs, so any that stays shuts the face, and limits the growth by assumption. A lack of deposition by the precursor alone, or a window's upper end, is therefore no sign that it's stable. In the other limit, if its carbon can also become graphite with no barrier, which may be too easy, the precursor alone first goes on depositing at 625 °C in rev-vdW-DF2. Only bare C atoms and chains become graphite, so any other fragments can jam the face, and delay that by over 100 K. In rev-vdW-DF2 at 400 °C a dose converts or removes nearly all of the main solid in the one layer within reach, so with a deeper reach it might go on.", "rev-vdW-DF2": {"outcomes": {"50 to 175 °C": "no growth of NiSi2", "200 to 225 °C": "self-limited growth, off the film's composition", "250 to 275 °C": "self-limited growth, off the film's composition, with solid C favoured", "300 to 375 °C": "self-limited growth, off the film's composition", "400 °C": "self-limited growth, with solid SiC favoured; a dose converts or removes nearly all of the main solid within reach, so the amounts may depend on that assumed depth", "425 to 600 °C": "self-limited growth, with solid SiC favoured", "625 to 650 °C": "self-limited growth"}, "°C": [100, 150, 200, 250, 300, 350, 400], "Ni in a cycle": [0, 0.041, 0.23, 1.1, 3.1, 3.5, 3.6], "Si in a cycle": [0, 0.022, 0.12, 0.53, 1.8, 3.8, 5.2], "Ni from the precursor alone, with no sink for its carbon": [0, 0.012, 0, 0, 0, 0, 0], "Ni from the precursor alone, if its residues can form solids, and its carbon graphite, with no barrier": [0, 0.012, 0, 0, 0, 0, 0], "still_changing_in_the_last_cycle": "150, 200 and 450 to 475 °C", "C left in broken ligands by its first dose": [10, 10, 17, 22, 20, 20, 20], "at_175_°C_where_the_cycles_give_no_growth": {"left_on_each_nm2": {"cyclo[CCHCHCHCH]*": 2.5, "Ni(cyclo[CCHCHCHCH])*": 0.94}, "most_limiting_step": "SiH4* → SiH3* + H*, in the dose and purge of SiH4. Its barrier on the bare face is 0.81 eV. Made ten times faster both ways, it raises the growth a few cycles later from 0.12 to 0.84, the most of 7 tried that pile up no residue. Over the last 20 of 200 more cycles the mean growth is 0.83 with that haste, and 0.11 without."}}, "r²SCAN+rVV10": {"outcomes": {"50 to 125 °C": "no growth of NiSi2", "150 to 300 °C": "self-limited growth, off the film's composition", "325 to 450 °C": "self-limited growth", "475 to 650 °C": "self-limited growth, with solid SiC favoured"}, "°C": [100, 150, 200, 250, 300, 350, 400], "Ni in a cycle": [0.011, 0.15, 0.73, 2.7, 3.4, 3.1, 3.0], "Si in a cycle": [0.012, 0.08, 0.37, 1.4, 3.9, 6.3, 6.0], "Ni from the precursor alone, with no sink for its carbon": [0.0063, 0, 0, 0, 0, 0, 0], "Ni from the precursor alone, if its residues can form solids, and its carbon graphite, with no barrier": [0.0063, 0, 0, 0, 0, 0, 0], "still_changing_in_the_last_cycle": "125 and 525 to 550 °C", "C left in broken ligands by its first dose": [7.2, 9.8, 16, 16, 16, 16, 15], "at_125_°C_where_the_cycles_give_no_growth": {"left_on_each_nm2": {"cyclo[CCHCHCHCH]*": 3.1, "H*": 0.96, "Ni(cyclo[CCHCHCHCH])*": 0.55}, "most_limiting_step": "SiH4* → SiH3* + H*, in the dose and purge of SiH4. Its barrier on the bare face is 0.76 eV. Made ten times faster both ways, it raises the growth a few cycles later from 0.052 to 0.2, the most of 6 tried that pile up no residue. Over the last 20 of 200 more cycles the mean growth is 0.34 with that haste, and 0.055 without."}}, "optB88-vdW": {"outcomes": {"50 to 175 °C": "no growth of NiSi2", "200 °C": "self-limited growth, off the film's composition", "225 °C": "self-limited growth, off the film's composition, with solid C favoured", "250 °C": "self-limited growth, off the film's composition, with solid SiC favoured", "275 to 325 °C": "self-limited growth, off the film's composition, with solid C favoured", "350 to 400 °C": "self-limited growth, off the film's composition, with solid SiC favoured", "425 to 600 °C": "self-limited growth, with solid SiC favoured", "625 to 650 °C": "self-limited growth"}, "°C": [100, 150, 200, 250, 300, 350, 400], "Ni in a cycle": [0, 0.014, 0.15, 0.56, 2.2, 3.2, 2.9], "Si in a cycle": [0, 0.012, 0.068, 0.31, 1.1, 3.2, 3.1], "Ni from the precursor alone, with no sink for its carbon": [0, 0, 0, 0, 0, 0, 0], "Ni from the precursor alone, if its residues can form solids, and its carbon graphite, with no barrier": [0, 0, 0, 0, 0, 0, 0], "still_changing_in_the_last_cycle": "425 to 475 °C", "C left in broken ligands by its first dose": [10, 10, 11, 18, 20, 20, 20], "at_175_°C_where_the_cycles_give_no_growth": {"left_on_each_nm2": {"cyclo[CCHCHCHCH]*": 3.3, "Ni(cyclo[CCHCHCHCH])*": 0.43}, "most_limiting_step": "SiH4* → SiH3* + H*, in the dose and purge of SiH4. Its barrier on the bare face is 0.89 eV. Made ten times faster both ways, it raises the growth a few cycles later from 0.064 to 0.54, the most of 7 tried that pile up no residue. Over the last 20 of 200 more cycles the mean growth is 0.58 with that haste, and 0.063 without."}}, "RPBE": {"outcomes": {"50 to 650 °C": "no growth of NiSi2"}, "°C": [100, 150, 200, 250, 300, 350, 400], "Ni in a cycle": [0, 0, 0, 0, 0, 0, 0], "Si in a cycle": [0, 0, 0, 0, 0, 0, 0], "Ni from the precursor alone, with no sink for its carbon": [0, 0, 0, 0, 0, 0, 0], "Ni from the precursor alone, if its residues can form solids, and its carbon graphite, with no barrier": [0, 0, 0, 0, 0, 0, 0], "still_changing_in_the_last_cycle": "525 °C", "C left in broken ligands by its first dose": [0, 0, 0, 0, 0, 0, 0], "at_400_°C_where_the_cycles_give_no_growth": {"left_on_each_nm2": {"Si*": 1.5}, "most_limiting_step": "NiCp2* → Ni(Cp)* + (Cp)*, in the dose and purge of NiCp2. Its barrier on the bare face is 0.68 eV. Made ten times faster both ways, it raises the growth a few cycles later from 1.8e-05 to 0.00017, the most of 14 tried that pile up no residue. Over the last 20 of 200 more cycles the mean growth is 0.00017 with that haste, and 1.8e-05 without."}}, "rev-vdW-DF2, if every adsorbate crowds every other": {"50 to 225 °C": "no growth of NiSi2", "250 to 475 °C": "no growth of NiSi2, with solid C favoured", "500 °C": "no growth of NiSi2, with solid SiC favoured", "525 to 625 °C": "no growth of NiSi2", "650 °C": "no growth of NiSi2; the precursor by itself deposits more if its residues can form Ni3C (which is unstable to its elements at 300 °C, and so stands for an impure film)"}}, "one_simulated_cycle": {"about": "Cycle 100 of rev-vdW-DF2's simulation at 300 °C, on each nm². Only the largest amounts are given.", "doses": [{"dose": "NiCp2", "gases_given_off_less_taken_up": {"CpH(g)": 3.1, "NiCp2(g)": -3.1}, "left_after_its_purge": {"Ni(cyclo[CCHCHCHCH])*": 1.6, "cyclo[CCHCHCHCH]*": 1.5}, "change_in_solids": {"Ni2Si(s)": 1.7, "NiSi(s)": -1.1, "Ni3Si2(s)": -0.32}}, {"dose": "SiH4", "gases_given_off_less_taken_up": {"CpH(g)": 3.1, "SiH4(g)": -1.8, "H2(g)": 0.51}, "left_after_its_purge": {}, "change_in_solids": {"NiSi(s)": 1.5, "Ni2Si(s)": -0.58, "Ni3Si2(s)": 0.46}}, {"dose": "H2", "gases_given_off_less_taken_up": {}, "left_after_its_purge": {}, "change_in_solids": {}}]}, "simulated_window_up_to_400_°C": {"rev-vdW-DF2": "none", "r²SCAN+rVV10": "325 to 400 °C", "optB88-vdW": "none", "RPBE": "none", "agreement": "The functionals disagree on whether there is one.", "rev-vdW-DF2, if every adsorbate crowds every other": "none", "what the precursor's own deposition leaves of each window if its carbon can also become graphite with no barrier": {"r²SCAN+rVV10": "325 to 400 °C"}, "self-limited growth, without the window's other conditions": {"rev-vdW-DF2": "200 to 400 °C", "r²SCAN+rVV10": "150 to 400 °C", "optB88-vdW": "200 to 400 °C", "RPBE": "none"}}}